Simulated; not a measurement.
{"formula": "In2V0.125Ti0.875O5", "space_group": "Pnma", "property": "random alloy", "of": {"alloy": "In2V1-xTixO5", "x": 0.875}, "method": {"name": "r²SCAN+U (U = 1.4 eV on Ti and 1 eV on V) on a special quasirandom cell of 128 atoms, at 0 K and without the entropy of mixing; the gap is HSE06's without spin–orbit coupling, from that cell's highest filled level to its lowest empty one", "program": "The DFT code, and icet 4.0 for the arrangement", "known_error": "In our tests on seven magnetic oxides of Ti or V, HSE06's gap was 0.9 to 2.2 eV wider than the measured one."}, "notes": ["The gap is that of one small arrangement, whose outermost levels may lie on a few atoms, so it can differ in a larger cell.", "In our tests two codes' mixing energies differed by up to 1.3 meV per atom, which here would be 0.10 eV in the interaction parameter.", "HSE06 can hold up the moments of an open d shell, and open a false gap in a compound that is really a metal, or make a real gap far too wide.", "r²SCAN+U can choose the wrong magnetic order for an end member, or give one to a crystal that really has none.", "The cell holds only 2 V atoms, so it is a rough stand-in for a random alloy.", "The formation energy is relative to tetragonal In, Ti's fitted energy, V's fitted energy and O₂'s fitted energy.", "The TiO₂ on the hull lies 8 meV per atom below its usual form, which is in space group P4_2/mnm (COD 9001681)."], "caution": "Some of these results are doubtful; see the notes after them.", "values": {"band_gap_eV": 2.32, "mixing_energy_meV_per_atom": 0.1, "interaction_parameter_eV_per_shared_site": 0.006, "formation_energy_eV_per_atom": -2.409, "net_spin_moment_μB_per_atom": 0.02, "mean_sizes_of_spin_moments_in_atomic_spheres_μB": {"V": 0.74}, "density_g_per_cm3": 6.25, "volume_Å3_per_atom": 11.89, "volume_above_vegards_law_percent": 0.0}, "structure": {"cell": {"a": 7.271, "b": 3.5, "c": 14.953}, "sites": [["In", "4c", 0.099, 0.25, 0.084], ["In", "4c", 0.1722, 0.25, 0.7396], [{"V": 0.125, "Ti": 0.875}, "4c", 0.1087, 0.25, 0.4226], ["O", "4c", 0.2426, 0.25, 0.3199], ["O", "4c", 0.3461, 0.25, 0.4958], ["O", "4c", 0.3718, 0.25, 0.1488], ["O", "4c", 0.4274, 0.25, 0.9541], ["O", "4c", 0.4385, 0.25, 0.6757]], "relaxed_in": "r²SCAN+U", "starting_structure": "one between the relaxed In2VO5 and In2TiO5, both begun in the structure of In2VO5, which is a measured one from the Crystallography Open Database"}, "ground_state": {"method": "r²SCAN+U", "program": "dft", "energy_above_hull_meV_per_atom": 2}, "notes_on_the_results": {"notes": ["The cell's spins were started in the ferromagnetic order that was found for In2VO5, with its ions' orbitals filled as in the end members. No other start was tried, so a lower state may exist, and a real alloy's spins may be disordered. The mixing energy is taken from each end member's own lowest state, which for In2TiO5 has no moments.", "A U can give moments to a compound with one d electron that really has none, as it does the metal SrVO₃, and VO₂, whose ions really pair. An end member here has similarly small moments, so the alloy's values may share that doubt.", "The structure is the supercell's average, in In2VO5's symmetry, and the atoms lie up to 0.11 Å from its sites. A learned potential took the relaxation's first steps, and DFT finished it."]}, "run_times": {"this_property": ["The learned potential PET-OMat, first guess at the structure, which DFT may not use (32 atoms): 11 s on 4 vCPUs (AMD EPYC).", "r²SCAN+U single point, 8 runs (32 atoms): from 31 s (16 k-points, spin-polarised, light settings) to 5.8 min (128 k-points, spin-polarised) on 4 vCPUs, summing to 13 min.", "r²SCAN+U single point, 12 runs (spin-polarised, light settings): from 24 s (32 atoms, 56 k-points) to 67 s (64 atoms, 28 k-points) on 16 vCPUs (AMD EPYC), summing to 7.8 min.", "r²SCAN+U search for the lowest filling of the orbitals, 3 runs (32 atoms, 10 k-points, spin-polarised, light settings): 19 s to 6.7 min each on 4 vCPUs (AMD EPYC), summing to 7.9 min.", "r²SCAN+U relaxation, 4 runs (32 atoms, spin-polarised): from 40 s to 55 s (both of those: 108 k-points, 2 steps) on 16 vCPUs (AMD EPYC), summing to 3.3 min.", "r²SCAN+U relaxation (32 atoms, 56 k-points, spin-polarised, 5 steps): 7 s on one H100 GPU.", "r²SCAN+U relaxation (32 atoms, 56 k-points, spin-polarised, 2 steps): 2.9 min on 4 vCPUs (Intel Xeon 6975P-C).", "r²SCAN+U single point with band energies (32 atoms, 108 k-points, bands at 103 k-points, spin-polarised): 2.2 min on 16 vCPUs (Intel Xeon).", "r²SCAN+U single point with band energies (32 atoms, 108 k-points, bands at 27 k-points, spin-polarised): 5 s on one H100 GPU.", "The learned potential PET-MAD, first guess at the structure, which DFT may not use (32 atoms): 17 s on 4 vCPUs (Intel Xeon).", "r²SCAN+U single point (32 atoms, 30 k-points, spin-polarised): 59 s on 4 vCPUs (Intel Xeon).", "r²SCAN+U single point, 2 runs: 13 s (32 atoms, 108 k-points) and 19 min (128 atoms, 32 k-points, spin-polarised) on 16 vCPUs (Intel Xeon).", "r²SCAN+U relaxation, 2 runs: 29 s (32 atoms, 30 k-points, 8 steps) and 21 min (128 atoms, 18 k-points, spin-polarised, 6 steps) on 16 vCPUs (Intel Xeon).", "r²SCAN+U single point with band energies, 4 runs: from 24 s (32 atoms, 108 k-points, bands at 25 k-points) to 21 min (128 atoms, 32 k-points, bands at 29 k-points, spin-polarised) on 16 vCPUs (Intel Xeon), summing to 41 min.", "The learned potential PET-OMat, relaxations of the shaken end members, with the choice of their supercell (128 atoms): 37 s on 4 vCPUs (Intel Xeon).", "icet and the learned potential PET-OMat, search for a special quasirandom structure, and its relaxation to start DFT from (128 atoms): 42 s on 4 vCPUs (Intel Xeon).", "HSE06 single point with band energies (128 atoms, 4 k-points, bands at 3 k-points, spin-polarised): 12 min on 32 vCPUs (Intel Xeon).", "Together these used 33 vCPU-hours and 12 s of an H100.", "Its runs, timed or not, include those on its pure end members."]}}